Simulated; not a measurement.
{"formula": "Li2Mg[B6O7(OH)6]2·2H2O", "space_group": "P-1", "property": "Bader charges", "method": {"name": "r²SCAN+rVV10, with Bader's analysis of the density", "program": "our DFT code", "known_error": "In our tests on over 100 crystals, our DFT code's and VASP's mean charges of an element differed by 0.01 e in the median, and by about 0.3 e at most, in perchlorates, where our DFT code's match a calculation with all the electrons."}, "notes": ["Sites are numbered by element in the order of the structure's list, and are given only where an element's atoms differ by 0.05 e or more.", "A Bader charge is not an oxidation state: in a salt it's usually smaller, and in an alloy it also counts how the atoms share the space.", "Our own script averages the atoms' charges, and gives any maximum of the density on a bond between two like atoms of a non-metal or metalloid to those atoms.", "The remaining notes are on the crystal's structure and ground state.", "The gap in r²SCAN+rVV10 is typically 20 to 30% too narrow, by our tests."], "structure": {"cell": {"a": 6.881, "b": 9.044, "c": 9.25, "alpha": 70.53, "beta": 87.92, "gamma": 68.82}, "sites": [["Li", "2i", 0.2627, 0.7404, 0.7867], ["Mg", "1a", 0, 0, 0], ["H", "2i", 0.0667, 0.0259, 0.2689], ["H", "2i", 0.1015, 0.2674, 0.1705], ["H", "2i", 0.3025, 0.0474, 0.4324], ["H", "2i", 0.3397, 0.7643, 0.1585], ["H", "2i", 0.3456, 0.0281, 0.0567], ["H", "2i", 0.3588, 0.3806, 0.1638], ["H", "2i", 0.4138, 0.3445, 0.0132], ["H", "2i", 0.4964, 0.56, 0.6138], ["B", "2i", 0.0444, 0.502, 0.8255], ["B", "2i", 0.1094, 0.1133, 0.6531], ["B", "2i", 0.1379, 0.6524, 0.255], ["B", "2i", 0.2223, 0.6894, 0.4946], ["B", "2i", 0.2534, 0.2143, 0.8424], ["B", "2i", 0.4874, 0.0558, 0.6899], ["O", "2i", 0.0338, 0.8144, 0.4821], ["O", "2i", 0.0374, 0.6454, 0.8516], ["O", "2i", 0.0642, 0.9736, 0.7706], ["O", "2i", 0.0852, 0.2468, 0.7245], ["O", "2i", 0.1335, 0.5065, 0.2248], ["O", "2i", 0.2095, 0.7616, 0.125], ["O", "2i", 0.2184, 0.1009, 0.9879], ["O", "2i", 0.2355, 0.3747, 0.8526], ["O", "2i", 0.272, 0.6022, 0.3935], ["O", "2i", 0.3099, 0.0193, 0.3377], ["O", "2i", 0.3232, 0.0536, 0.6144], ["O", "2i", 0.3646, 0.6512, 0.6142], ["O", "2i", 0.4595, 0.1333, 0.7981], ["O", "2i", 0.4705, 0.3112, 0.119]], "relaxed_in": "r²SCAN+rVV10", "starting_structure": "a calculated one from the Materials Project"}, "values": {"mean_charges_e": {"Li": 0.91, "Mg": 1.77, "H": 0.63, "B": 2.43, "O": -1.53}, "charges_of_unlike_sites_e": {"O1": -1.63, "O2": -1.44, "O3": -1.48, "O4": -1.64, "O5": -1.62, "O6": -1.45, "O7": -1.47, "O8": -1.62, "O9": -1.62, "O10": -1.47, "O11": -1.62, "O12": -1.48, "O13": -1.62, "O14": -1.29}, "mean_basin_volumes_Å3": {"Li": 3.3, "Mg": 4.7, "H": 1.8, "B": 1.4, "O": 15.7}}, "ground_state": {"method": "r²SCAN+rVV10", "program": "our DFT code", "energy_above_hull_meV_per_atom": 0, "magnetic_order": "none"}, "run_times": {"this_property": ["Our DFT code, r²SCAN+rVV10 single point with Bader charges (59 atoms, 80 k-points): 41 s on 16 vCPUs (AMD EPYC)."]}}